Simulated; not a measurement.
{"formula": "Sr2NiAgN", "space_group": "P4/mmm", "property": "orbital make-up of the electronic states", "method": {"name": "r²SCAN, with Löwdin's projections of the states", "program": "our DFT code", "known_error": "In our tests on 61 crystals, our DFT code and VASP agreed within 0.05 eV on a centre and 1 point on a share nine times in ten, but another choice of orbitals often changes a share by 10 to 60% of itself, and typically moves a centre by 0.1 eV, or by 0.3 for an early metal's d and 0.7 for a metal's p."}, "notes": ["Our DFT code projects the states on free atoms' orbitals, made orthogonal by Löwdin's method, and our own script averages over energy, so counts and shares are approximate.", "A shell's centre is the mean energy of the middle 80% of its filled states, over all its element's atoms, and its marks are the means around their 10% and 90% points. Its count includes its share of the bonds, so a formally empty shell has one too.", "What a shell has below the lowest energy that is counted, as in the 2s bands of N, O and F, is left out, so its count can be short.", "Energies are from the Fermi level, and states are counted down to −12 eV. A shell may have gaps between its marks, so its centre is a mean and needn't be a level. Weight in a distant band can pull a mark far out, and the centre too.", "Densities of states are of both spins, and are converged to about 5%, except beside narrow peaks and in dips. Those at the Fermi level are averaged over about 0.1 eV, so beside a steep edge they take in its tail.", "The rest of the states lies in shells that aren't named, such as most elements' outer s, or in no orbital, as between the atoms. Most metals' empty p shells aren't projected on, so their neighbours' counts and shares take in part of that weight.", "The empty d shell of Sr is projected on for the shares, and not for the counts.", "The d shell of Sr is wide enough to take in part of the neighbours' states, so its weight at the Fermi level can be too high."], "caution": "The crystal's structure or ground state is in some doubt; see the notes after the results.", "structure": {"cell": {"a": 5.411, "c": 3.602}, "sites": [["Sr", "2e", 0, 0.5, 0.5], ["Ni", "1a", 0, 0, 0], ["Ag", "1c", 0.5, 0.5, 0], ["N", "1b", 0, 0, 0.5]], "relaxed_in": "r²SCAN", "starting_structure": "a calculated one from the Alexandria database"}, "values": {"filled_shells": {"Ni 3d": {"electrons_per_atom": 8.7, "centre_eV": -2.2, "lower_mark_eV": -4.4, "upper_mark_eV": -1.1}, "Ag 4d": {"electrons_per_atom": 9.9, "centre_eV": -5.32, "lower_mark_eV": -5.5, "upper_mark_eV": -5.1}, "N 2p": {"electrons_per_atom": 4.5, "centre_eV": -3.89, "lower_mark_eV": -5.8, "upper_mark_eV": -1.2}}, "states_at_the_fermi_level_per_eV_per_atom": 0.47, "mean_states_per_eV_per_atom_in_ranges_from_the_fermi_level": {"−1.5 to 0 eV": 0.4, "−0.3 to 0 eV": 0.44, "0 to 0.3 eV": 0.45, "0 to 1.5 eV": 0.56}, "shares_at_the_fermi_level_percent": {"Sr 4d": 36, "Ni 3d": 28, "N 2p": 16, "Ag 4d": 1, "the rest": 19}, "states_at_the_fermi_level_per_eV_per_atom_of_its_element": {"Sr 4d": 0.42, "Ni 3d": 0.67, "Ag 4d": 0.017, "N 2p": 0.38}}, "ground_state": {"method": "r²SCAN", "program": "our DFT code", "energy_above_hull_meV_per_atom": 47, "magnetic_order": "ferromagnetic", "kind_of_order_is_decided_in_this_method": false}, "notes_on_the_results": {"notes": ["Within 1.5 eV of the Fermi level the density of states, per eV and atom and averaged over about 0.1 eV, is highest (0.91) at +0.90 eV. It stays above half of that from +0.38 to +1.23 eV. Within 1.5 eV of the Fermi level it is lowest (0.28) at −1.00 eV.", "The remaining notes are on the crystal's structure and ground state.", "The magnetic order is undecided, since the lowest states are too close to rank with confidence. DFT often gives a metal weak moments that the real one lacks, so this one's may not be real."]}, "run_times": {"this_property": ["Our DFT code, r²SCAN single point with density of states, 2 runs (5 atoms, 490 k-points, 2,592-point k-mesh for the density of states, spin-polarised): 22 to 24 s each on 16 vCPUs (AMD EPYC).", "Of these, the runs added for the analysis of the shells (methods run: r²SCAN) used 6.4 vCPU-minutes.", "Of these, the runs added for the analysis of the Fermi level (methods run: r²SCAN) used 5.9 vCPU-minutes.", "A calculation may also rest on runs that weren't added for it."]}}